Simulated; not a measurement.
{"formula": "Mg3Ag4Al2", "space_group": "C2/m", "property": "optical response and colour of a metal", "method": {"name": "r²SCAN", "program": "dft", "known_error": "In our tests on 21 metals, its reflectance near 633 nm missed the measured one by 4 percentage points in the median, but by 19 to 28 in copper, TiN and AuAl₂, and in an earlier test by 38 in VN."}, "notes": ["The spectrum is that of independent particles, without local fields or spin–orbit coupling. The free electrons' damping isn't calculated, but taken as 0.1 eV. The transitions between bands are smeared by 0.1 eV, and their lifetimes, which would smooth peaks and dips, are left out.", "A reflectance is a flat surface's at normal incidence, and the colour is that of its mirror reflection in daylight. They and ε are means over polarisations. The film is free-standing and has that mean ε, and the sunlight is AM1.5G. The sphere is far smaller than the wavelength, and a value for a range is a mean over photon energy.", "r²SCAN puts the filled d bands of Ag too high, so any transitions from them begin too low, in a true metal by some tenths of an eV.", "The lowest plasmon is taken as the first energy at which ε₁ rises through zero with an ε₂ under 2, or under 5 if that zero is sharp. The strongest peak of energy loss can lie far higher. Over 8 eV ε₁ often grazes zero, so the plasmon can be many eV wide, and another zero could have counted. Its energy hasn't been tested against measurement."], "values": {"unscreened_plasma_energy_of_free_electrons_eV": 6.15, "least_unscreened_plasma_energy_over_polarisations_eV": 5.87, "polarisation_of_plasmon_and_onset": "none, as they are those of the mean ε", "lowest_plasmon_eV": 10.0, "interband_onset_eV": null, "reflectance_percent": {"450 nm": 73, "550 nm": 68, "633 nm": 66, "650 nm": 66}, "permittivity_at_633_nm": {"ε1": -10, "ε2": 28}, "interband_ε2": {"0.5 eV": 52, "0.75 eV": 37, "1 eV": 29, "1.25 eV": 28, "1.5 eV": 27, "2 eV": 27, "3 eV": 11, "5 eV": 2.2}, "plasmonic_quality_−ε1/ε2_at_633_nm": 0.36, "colour_CIELAB": {"L*": 86, "a*": 0, "b*": -4, "C*": 4}, "sunlight_absorbed_by_an_opaque_piece_percent": 29, "daylight_through_a_10_nm_film_percent": 15, "width_of_hyperbolic_range_eV": 0.0, "absorption_of_a_small_sphere_in_water_um2_per_um3": {"400 to 700 nm": 10, "700 to 1350 nm": 4.4}, "mean_interband_ε2_from_800_to_2500_nm": 33}, "structure": {"cell": {"a": 8.244, "b": 4.544, "c": 8.634, "beta": 95.39}, "sites": [["Mg", "2a", 0, 0, 0], ["Mg", "4i", 0.3728, 0, 0.2291], ["Ag", "4i", 0.0536, 0, 0.3399], ["Ag", "4i", 0.3131, 0, 0.8952], ["Al", "4i", 0.2681, 0, 0.5908]], "relaxed_in": "r²SCAN", "starting_structure": "a calculated one from the Alexandria database"}, "ground_state": {"method": "r²SCAN", "program": "dft", "energy_above_hull_meV_per_atom": 32, "magnetic_order": "none"}, "notes_on_the_results": {"notes": ["The free electrons' plasma energy is 6.15 eV (6.3 at 14° from a, 6.2 along b and 5.9 at 19° from c). With the transitions between bands, the lowest plasmon lies at 10.00 eV, where the mean ε₁ rises through zero and ε₂, with the free electrons' part, is 1.3.", "The mean ε₂ of the transitions between bands is already over 1 at 0.3 eV, the lowest energy that is looked at, so no onset is given. A clear window, in which it stays under 1 just above the plasmon, is looked for only where the plasmon lies under 5 eV.", "At 633 nm, depending on the polarisation, the reflectance runs from 62 to 69%, a contrast of 7 points.", "The absorption of a small sphere of it in water has no strong, clear peak between 0.5 and 5 eV, but rises to 243 μm² per μm³ by 5 eV. The sphere's plasmon needs ε₁ near −3.5 and a small ε₂."]}, "run_times": {"this_property": ["r²SCAN single point with independent-particle optics (9 atoms, 384 k-points, 192-point k-mesh for the optics, 106 bands, k·p interpolation between the k-points): 1.7 min on 4 vCPUs (AMD EPYC)."]}}